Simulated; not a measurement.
{"formula": "Zr7Zn", "space_group": "P4/mmm", "property": "electric field gradients and quadrupole couplings", "method": {"name": "r²SCAN", "program": "dft", "known_error": "In our tests on 74 crystals, 83 quadrupole couplings of various elements lay typically 10% from the measured ones, and within 25% four times in five, though small ones can be far off."}, "notes": ["The gradients are for atoms at rest. Vzz is the tensor's principal value of largest size. A coupling is the size of eQVzz/h, for the isotope's tabulated quadrupole moment Q (Stone, IAEA, INDC(NDS)-0833, 2021). A site's number counts its element's sites in the structure's order."], "caution": "Some of these results are doubtful; see the notes after them.", "values": {"sites": {"Zr1": {"Vzz_1e21_V_per_m2": -1.27, "asymmetry": 0.0, "isotope": "91Zr", "quadrupole_coupling_size_MHz": 5.39, "highest_NQR_line_MHz": 1.62}, "Zr2": {"Vzz_1e21_V_per_m2": 3.08, "asymmetry": 0.0, "isotope": "91Zr", "quadrupole_coupling_size_MHz": 13.1, "highest_NQR_line_MHz": 3.93}, "Zr3": {"Vzz_1e21_V_per_m2": -4.32, "asymmetry": 0.0, "isotope": "91Zr", "quadrupole_coupling_size_MHz": 18.4, "highest_NQR_line_MHz": 5.51}, "Zr4": {"Vzz_1e21_V_per_m2": 1.15, "asymmetry": 0.22, "isotope": "91Zr", "quadrupole_coupling_size_MHz": 4.89, "highest_NQR_line_MHz": 1.45}, "Zn": {"Vzz_1e21_V_per_m2": 1.86, "asymmetry": 0.0, "Vzz_axis": "along c", "isotope": "67Zn", "quadrupole_coupling_size_MHz": 5.48, "highest_NQR_line_MHz": 1.64}}}, "structure": {"cell": {"a": 4.437, "c": 8.933}, "sites": [["Zr", "1a", 0, 0, 0], ["Zr", "1b", 0, 0, 0.5], ["Zr", "1c", 0.5, 0.5, 0], ["Zr", "4i", 0, 0.5, 0.2583], ["Zn", "1d", 0.5, 0.5, 0.5]], "relaxed_in": "r²SCAN", "starting_structure": "a calculated one from the Alexandria database"}, "ground_state": {"method": "r²SCAN", "program": "dft", "energy_above_hull_meV_per_atom": 68, "magnetic_order": "none"}, "notes_on_the_results": {"notes": ["At Zr1, Zr2, Zr3 and Zr4, a coarser mesh of k-points may change the gradient by up to a quarter, or by 0.04 × 10²¹ V/m² where it is small."]}, "run_times": {"this_property": ["r²SCAN single point with electric field gradients (8 atoms, 2,250 k-points): 13 s on 16 vCPUs (AMD EPYC).", "r²SCAN single point with electric field gradients (8 atoms, 980 k-points): 16 s on 4 vCPUs (AMD EPYC).", "Together these used 4.5 vCPU-minutes."]}}